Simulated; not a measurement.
{"material": "amorphous SiO₂/largely crystalline HfO₂ with an oxide layer of 50% B and 50% Ra", "family": "dipole layers between amorphous silica and largely crystalline hafnia", "design": {"dopant": "Ra", "codopant": "B", "share": 50}, "added_cations_1e14_per_cm2": {"B": 3.63, "Ra": 3.63}, "method": "Learned potentials made this structure. NEP89 quenched the two films, and PET-MAD relaxed them, and then, with every mass set to 25 u, melted the middle of the stack at 5000 K, held it at 3200 K for 4.5 ps, cooled it to 1400 K in 9 ps and then to 100 K, and relaxed it. r²SCAN at 500 eV (PAW, Γ point, dipole correction) then relaxed it for up to 12 steps, towards 0.12 eV/Å. Atoms tagged 0 stayed where the potentials put them, and those tagged 2 moved as one body. The undoped stacks' and crystalline oxides' values were calculated beforehand in the DFT code, with the same PAW files. A threshold shift is the vacuum step of a blank, which is the same stack with a layer of HfO₂, less this stack's.", "check_against_measurements": "This method missed its check: for six elements, differences between mean shifts were 0.32 V off, where 0.25 was allowed and predicting no change gives 0.44. That supports a large change's direction, and not its size. The other quantities are unchecked. No measured shift was compared for B. No measured shift was compared for Ra.", "limits": "There is no silicon channel, gate metal or fixed charge, and the layer was put at the interface by hand. The potentials have no explicit long-range electrostatics. PET-MAD's energies favour large dipoles more than r²SCAN's do, so it probably exaggerates differences between layers. The slab's free faces can set its gap. The melt's height is fixed by an assumed volume for each oxide, which the added thickness mostly repeats.", "note": "This is one small glass. Its step scatters from glass to glass by 0.6 to 1.2 V, depending on the layer, so only the mean of many is a prediction. A state's shares are as the DFT code divides it among the atoms, and another division would give other shares.", "zero_of_the_shifts": "The blank only adds HfO₂ to HfO₂, which should shift nothing, yet its vacuum step lies 0.26 ± 0.05 V from that of the stack with no layer, for an unknown cause. So the zero of these shifts is unsure by about that much, and those from the blank were mostly more negative than the measured ones.", "threshold_shift_of_all_cells_V": {"mean": -0.933, "standard_error": 0.08, "cells": 128, "mean_from_the_stack_with_no_layer": -0.669}, "r2SCAN": {"vacuum_step_hafnia_less_silica_eV": -0.839, "slab_gap_eV": 3.679, "highest_filled_state_shares": {"O": 0.95, "Si": 0.0, "Hf": 0.01, "Ra": 0.01, "B": 0.03}, "lowest_empty_state_shares": {"O": 0.41, "Si": 0.0, "Hf": 0.59, "Ra": 0.0, "B": 0.0}, "threshold_shift_V": -1.164, "largest_force_left_eV_per_angstrom": 0.428, "dopants": {"B": {"effective_coordination_number": 2.9, "oxygen_bond_angstrom": 1.372, "share_of_its_oxygens_on_Si": 0.08, "share_of_its_oxygens_on_Hf": 0.75}, "Ra": {"effective_coordination_number": 5.96, "oxygen_bond_angstrom": 2.828, "share_of_its_oxygens_on_Si": 0.42, "share_of_its_oxygens_on_Hf": 0.62}}, "Si_O_Si_bridges": 45, "oxygens_on_one_Si": 6, "O_O_bonds": 0}, "structure_from_the_learned_potentials": {"cell_angstrom": [10.5, 10.5, 30.0], "elements": "O O Si O Si Si Si O O O O Si O O O O O O O Si O Si O Si O Si Si O O Si O Si O O O O O Si O O Si O Si Si O O Si O O O O Si Si O O O Si O Si O O O O O O O O Si O Si Si O Hf O O Hf O Hf O O Hf O Hf O O O O O Hf Hf O O Hf O O O O Hf O O Hf O O O O O O O Hf Hf O O O O Hf O Hf O Hf Hf O O Hf Hf Hf O O Hf O O Hf O Hf O O O O Hf O Hf O O O O Ra B O B O O O B O Ra B Ra O O O O Ra O", "tags": "011100011011011010010101011011011011110001000101111110110001100010011101221111111222212112211211212112111122122121222221122211212222211122112121111111111111111111", "positions_angstrom": [[1.367, 3.552, 9.185], [10.022, 5.495, 13.214], [6.754, 5.07, 9.685], [5.474, 4.378, 12.84], [2.68, 0.043, 7.39], [1.785, 3.06, 7.688], [7.221, 2.867, 6.073], [3.146, 7.725, 19.132], [7.071, 8.445, 11.364], [1.906, 1.447, 7.621], [4.89, 10.035, 12.131], [4.07, 8.69, 12.359], [5.672, 4.278, 8.776], [3.04, 9.042, 13.552], [5.094, 7.488, 12.801], [3.459, 10.0, 8.736], [1.139, 5.147, 11.174], [0.466, 3.497, 6.763], [2.461, 7.602, 8.715], [1.621, 2.434, 13.166], [6.526, 1.433, 5.672], [0.71, 6.228, 12.311], [8.234, 2.994, 7.426], [7.685, 9.788, 10.688], [9.153, 5.465, 6.696], [6.349, 7.101, 11.818], [5.905, 0.734, 12.327], [6.089, 9.77, 6.906], [7.054, 0.665, 11.221], [6.637, 1.348, 15.12], [8.081, 5.749, 9.014], [0.111, 9.019, 11.029], [1.427, 4.662, 17.396], [5.876, 3.805, 6.286], [1.377, 2.513, 11.573], [9.207, 9.79, 11.148], [5.938, 6.228, 10.515], [1.862, 3.807, 10.689], [10.291, 7.312, 8.009], [7.688, 7.738, 7.484], [4.943, 3.433, 7.597], [0.638, 9.351, 14.67], [8.811, 6.591, 7.816], [9.366, 3.856, 6.543], [3.839, 0.305, 6.242], [3.582, 8.296, 10.869], [5.399, 0.698, 6.638], [3.488, 3.908, 10.971], [8.118, 3.739, 13.426], [7.291, 6.112, 12.711], [0.016, 7.461, 11.469], [9.607, 4.17, 14.027], [7.086, 4.506, 12.436], [5.242, 8.067, 8.696], [7.295, 4.089, 10.892], [0.275, 3.02, 13.877], [3.756, 8.474, 9.267], [8.5, 3.417, 5.154], [6.584, 8.789, 8.073], [3.038, 3.24, 13.437], [1.851, 6.628, 13.315], [1.533, 9.385, 7.093], [3.312, 3.668, 7.386], [7.314, 9.8, 9.122], [6.694, 0.535, 13.738], [0.505, 9.265, 9.486], [5.182, 1.82, 7.829], [1.609, 9.859, 13.528], [5.022, 2.038, 12.066], [4.246, 3.41, 12.329], [1.046, 8.33, 8.272], [1.137, 9.801, 11.988], [8.406, 9.793, 23.312], [4.908, 0.728, 24.839], [4.79, 5.012, 21.285], [1.57, 9.121, 19.542], [0.3, 2.659, 19.83], [7.192, 1.94, 17.776], [8.273, 10.189, 21.195], [6.221, 5.57, 19.192], [9.849, 0.695, 20.455], [10.153, 5.661, 23.03], [1.401, 4.542, 23.316], [3.156, 0.405, 23.027], [3.154, 5.652, 23.021], [1.259, 7.528, 20.76], [10.156, 0.41, 23.019], [6.443, 0.617, 19.122], [1.547, 4.136, 19.392], [6.656, 7.128, 24.412], [1.404, 0.727, 24.84], [3.423, 5.469, 19.112], [4.073, 2.214, 16.283], [1.401, 3.169, 24.79], [6.913, 3.052, 19.599], [3.524, 0.328, 16.656], [4.9, 3.17, 24.794], [8.926, 3.613, 19.683], [3.153, 3.126, 22.834], [5.034, 7.512, 20.854], [5.016, 3.884, 19.553], [8.403, 5.98, 24.846], [1.445, 0.033, 21.076], [8.425, 3.856, 17.652], [4.0, 6.834, 17.105], [1.654, 5.018, 21.199], [10.154, 8.383, 22.833], [6.654, 8.382, 22.829], [6.651, 6.355, 20.919], [10.155, 7.131, 24.418], [4.905, 5.979, 24.835], [8.312, 7.406, 20.475], [10.156, 3.134, 22.832], [8.587, 2.161, 21.129], [3.156, 7.125, 24.409], [3.155, 8.378, 22.825], [10.156, 1.877, 24.414], [6.656, 0.409, 23.022], [6.656, 1.875, 24.417], [3.407, 1.153, 20.839], [10.276, 9.69, 19.14], [8.406, 0.727, 24.84], [1.405, 9.792, 23.311], [3.155, 1.875, 24.418], [9.964, 6.508, 20.964], [3.091, 2.836, 19.516], [8.404, 8.422, 24.786], [3.273, 6.59, 21.026], [4.904, 8.42, 24.783], [8.407, 3.169, 24.788], [4.904, 4.537, 23.315], [6.656, 5.656, 23.024], [8.405, 4.544, 23.318], [5.284, 3.004, 17.635], [4.861, 10.357, 21.226], [8.404, 4.938, 21.232], [1.407, 8.421, 24.784], [4.906, 9.791, 23.311], [4.988, 2.36, 20.972], [6.748, 1.298, 20.978], [1.407, 5.98, 24.841], [1.869, 9.349, 17.47], [6.65, 3.13, 22.837], [10.21, 5.286, 19.413], [10.453, 0.832, 16.391], [2.86, 10.268, 17.654], [8.934, 1.45, 18.648], [8.65, 4.807, 16.634], [8.036, 5.969, 16.526], [1.885, 0.969, 13.79], [3.121, 0.048, 19.03], [3.538, 6.662, 18.33], [8.008, 1.931, 15.74], [5.709, 5.487, 15.578], [2.19, 3.853, 16.623], [1.41, 7.049, 15.734], [1.98, 2.494, 16.534], [6.124, 0.576, 16.475], [3.388, 4.214, 16.06], [9.55, 4.368, 15.621], [5.91, 8.804, 18.506], [5.449, 2.466, 14.872]]}, "structure_after_r2SCAN": {"cell_angstrom": [10.5, 10.5, 30.0], "elements": "O O Si O Si Si Si O O O O Si O O O O O O O Si O Si O Si O Si Si O O Si O Si O O O O O Si O O Si O Si Si O O Si O O O O Si Si O O O Si O Si O O O O O O O O Si O Si Si O Hf O O Hf O Hf O O Hf O Hf O O O O O Hf Hf O O Hf O O O O Hf O O Hf O O O O O O O Hf Hf O O O O Hf O Hf O Hf Hf O O Hf Hf Hf O O Hf O O Hf O Hf O O O O Hf O Hf O O O O Ra B O B O O O B O Ra B Ra O O O O Ra O", "tags": "011100011011011010010101011011011011110001000101111110110001100010011101221111111222212112211211212112111122122121222221122211212222211122112121111111111111111111", "positions_angstrom": [[1.367, 3.552, 9.185], [10.028, 5.626, 13.258], [6.752, 5.067, 9.691], [5.449, 4.309, 12.721], [2.68, 0.043, 7.39], [1.785, 3.06, 7.688], [7.221, 2.867, 6.073], [2.801, 8.13, 19.252], [6.902, 8.442, 11.342], [1.906, 1.447, 7.621], [5.026, 9.961, 12.66], [4.007, 8.745, 12.444], [5.672, 4.278, 8.776], [2.846, 9.089, 13.502], [4.925, 7.409, 12.755], [3.459, 10.0, 8.736], [1.112, 5.224, 11.151], [0.466, 3.497, 6.763], [2.461, 7.602, 8.715], [1.526, 2.566, 13.237], [6.526, 1.433, 5.672], [0.78, 6.264, 12.364], [8.234, 2.994, 7.426], [7.589, 9.764, 10.713], [9.153, 5.465, 6.696], [6.22, 7.079, 11.796], [5.862, 0.798, 12.474], [6.089, 9.77, 6.906], [6.942, 0.609, 11.305], [6.462, 1.864, 15.228], [8.081, 5.749, 9.014], [0.097, 9.088, 11.045], [1.187, 4.772, 17.589], [5.876, 3.805, 6.286], [1.213, 2.629, 11.648], [9.115, 9.702, 11.134], [5.874, 6.207, 10.474], [1.787, 3.843, 10.706], [10.291, 7.312, 8.009], [7.688, 7.738, 7.484], [4.943, 3.433, 7.597], [0.465, 9.467, 14.645], [8.811, 6.591, 7.816], [9.366, 3.856, 6.543], [3.839, 0.305, 6.242], [3.639, 8.534, 10.878], [5.399, 0.698, 6.638], [3.42, 3.881, 10.927], [8.133, 3.812, 13.421], [7.195, 6.141, 12.692], [0.152, 7.559, 11.566], [9.542, 4.34, 14.108], [7.067, 4.529, 12.441], [5.242, 8.067, 8.696], [7.327, 4.116, 10.894], [0.242, 3.192, 14.044], [3.756, 8.474, 9.267], [8.5, 3.417, 5.154], [6.584, 8.789, 8.073], [2.967, 3.344, 13.404], [1.956, 6.523, 13.377], [1.533, 9.385, 7.093], [3.312, 3.668, 7.386], [7.314, 9.8, 9.122], [6.683, 1.06, 13.846], [0.505, 9.265, 9.486], [5.182, 1.82, 7.829], [1.462, 9.99, 13.542], [4.806, 1.929, 12.044], [4.171, 3.382, 12.288], [1.046, 8.33, 8.272], [1.011, 10.022, 11.98], [8.131, 10.346, 23.524], [4.633, 1.281, 25.052], [4.513, 5.477, 21.485], [1.261, 9.593, 19.771], [-0.002, 3.126, 20.114], [6.961, 2.364, 17.962], [8.01, 10.69, 21.435], [5.96, 6.014, 19.413], [9.567, 1.186, 20.645], [9.879, 6.214, 23.243], [1.127, 5.094, 23.528], [2.881, 0.958, 23.24], [2.88, 6.205, 23.234], [0.995, 7.999, 20.994], [9.881, 0.963, 23.232], [6.247, 1.0, 19.267], [1.262, 4.545, 19.627], [6.381, 7.681, 24.625], [1.129, 1.28, 25.053], [3.104, 5.881, 19.312], [3.925, 2.379, 16.49], [1.126, 3.722, 25.003], [6.648, 3.487, 19.731], [3.469, 0.437, 16.929], [4.626, 3.723, 25.007], [8.642, 4.089, 19.848], [2.879, 3.679, 23.046], [4.724, 7.986, 21.019], [4.755, 4.326, 19.744], [8.128, 6.533, 25.059], [1.177, 0.521, 21.294], [8.223, 4.251, 17.779], [3.482, 7.102, 17.197], [1.344, 5.503, 21.425], [9.88, 8.936, 23.046], [6.38, 8.934, 23.042], [6.372, 6.858, 21.102], [9.881, 7.684, 24.631], [4.63, 6.532, 25.048], [8.05, 7.871, 20.683], [9.881, 3.687, 23.045], [8.282, 2.646, 21.302], [2.881, 7.678, 24.621], [2.88, 8.931, 23.038], [9.882, 2.43, 24.626], [6.382, 0.962, 23.235], [6.381, 2.428, 24.63], [3.136, 1.607, 21.04], [9.956, 10.09, 19.437], [8.132, 1.28, 25.052], [1.13, 10.345, 23.524], [2.881, 2.428, 24.631], [9.702, 6.964, 21.147], [2.798, 3.281, 19.823], [8.13, 8.975, 24.998], [2.988, 7.048, 21.19], [4.63, 8.973, 24.996], [8.132, 3.722, 25.0], [4.63, 5.09, 23.528], [6.381, 6.209, 23.236], [8.131, 5.097, 23.53], [4.935, 3.313, 17.875], [4.609, 10.833, 21.436], [8.142, 5.417, 21.429], [1.132, 8.974, 24.997], [4.632, 10.344, 23.524], [4.745, 2.812, 21.16], [6.475, 1.708, 21.122], [1.132, 6.532, 25.054], [1.474, 9.884, 17.698], [6.375, 3.683, 23.049], [9.952, 5.755, 19.58], [10.208, 1.071, 16.396], [2.573, 10.657, 17.874], [8.711, 1.896, 18.822], [8.228, 4.917, 16.536], [7.289, 5.743, 16.115], [1.776, 1.092, 13.857], [2.846, 0.48, 19.246], [3.134, 7.03, 18.464], [7.815, 2.365, 15.93], [4.918, 5.834, 15.228], [1.933, 3.89, 16.874], [1.034, 7.075, 15.769], [1.849, 2.513, 17.023], [5.853, 1.068, 16.536], [2.964, 4.244, 16.044], [9.389, 4.673, 15.682], [5.359, 9.272, 18.543], [5.237, 2.92, 15.003]]}, "run_times": ["melt and quench of 2 cells with the learned potential PET-MAD, 64 runs (162 atoms): 3,363 to 5,382 s each on 4 vCPUs (AMD EPYC).", "r²SCAN relaxation, 128 runs (162 atoms): 277 to 1,927 s each on 16 vCPUs (AMD EPYC, Intel Xeon).", "HSE06 single point, 4 runs (162 atoms): 402 to 919 s each on 16 vCPUs (AMD EPYC, Intel Xeon)."]}